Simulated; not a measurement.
{"material": "amorphous SiO₂/largely crystalline HfO₂ with an oxide layer of 75% Pa and 25% B", "family": "dipole layers between amorphous silica and largely crystalline hafnia", "design": {"dopant": "B", "codopant": "Pa", "share": 75}, "added_cations_1e14_per_cm2": {"B": 1.81, "Pa": 5.44}, "method": "Learned potentials made this structure. NEP89 quenched the two films, and PET-MAD relaxed them, and then, with every mass set to 25 u, melted the middle of the stack at 5000 K, held it at 3200 K for 4.5 ps, cooled it to 1400 K in 9 ps and then to 100 K, and relaxed it. r²SCAN at 500 eV (PAW, Γ point, dipole correction) then relaxed it for up to 12 steps, towards 0.12 eV/Å. Atoms tagged 0 stayed where the potentials put them, and those tagged 2 moved as one body. The undoped stacks' and crystalline oxides' values were calculated beforehand in the DFT code, with the same PAW files. A threshold shift is the vacuum step of a blank, which is the same stack with a layer of HfO₂, less this stack's.", "check_against_measurements": "This method missed its check: for six elements, differences between mean shifts were 0.32 V off, where 0.25 was allowed and predicting no change gives 0.44. That supports a large change's direction, and not its size. The other quantities are unchecked. No measured shift was compared for B. No measured shift was compared for Pa.", "limits": "There is no silicon channel, gate metal or fixed charge, and the layer was put at the interface by hand. The potentials have no explicit long-range electrostatics. PET-MAD's energies favour large dipoles more than r²SCAN's do, so it probably exaggerates differences between layers. The slab's free faces can set its gap. The melt's height is fixed by an assumed volume for each oxide, which the added thickness mostly repeats.", "note": "This is one small glass. Its step scatters from glass to glass by 0.6 to 1.2 V, depending on the layer, so only the mean of many is a prediction. A state's shares are as the DFT code divides it among the atoms, and another division would give other shares.", "zero_of_the_shifts": "The blank only adds HfO₂ to HfO₂, which should shift nothing, yet its vacuum step lies 0.26 ± 0.05 V from that of the stack with no layer, for an unknown cause. So the zero of these shifts is unsure by about that much, and those from the blank were mostly more negative than the measured ones. This layer's mean shift is negative from the blank and positive from the stack with no layer, so the calculation doesn't show which way it moves a threshold.", "threshold_shift_of_all_cells_V": {"mean": -0.244, "standard_error": 0.064, "cells": 126, "mean_from_the_stack_with_no_layer": 0.022}, "r2SCAN": {"vacuum_step_hafnia_less_silica_eV": -1.086, "slab_gap_eV": 3.057, "highest_filled_state_shares": {"O": 0.95, "Si": 0.0, "Hf": 0.05, "Pa": 0.0, "B": 0.0}, "lowest_empty_state_shares": {"O": 0.12, "Si": 0.0, "Hf": 0.0, "Pa": 0.87, "B": 0.0}, "threshold_shift_V": -0.414, "largest_force_left_eV_per_angstrom": 0.106, "dopants": {"B": {"effective_coordination_number": 2.95, "oxygen_bond_angstrom": 1.373, "share_of_its_oxygens_on_Si": 0.17, "share_of_its_oxygens_on_Hf": 0.67}, "Pa": {"effective_coordination_number": 4.52, "oxygen_bond_angstrom": 2.145, "share_of_its_oxygens_on_Si": 0.27, "share_of_its_oxygens_on_Hf": 0.62}}, "Si_O_Si_bridges": 43, "oxygens_on_one_Si": 10, "O_O_bonds": 0}, "structure_from_the_learned_potentials": {"cell_angstrom": [10.5, 10.5, 29.0], "elements": "O Si O O O O Si O O O Si O O O Si O O Si O Si O Si O O O Si O Si Si O Si Si O O O O Si O O O O O Si O O O O O Si Si Si Si O O O O O O O O Si O O Si Si Si O O Si O Si O O Hf O Hf Hf Hf Hf O Hf O Hf Hf O O Hf O Hf O Hf O Hf O O Hf O O O Hf O Hf O O O O O O O O O O Hf O O O O O O O O O O O Hf Hf Hf O Hf O O Hf O O O O Hf O Hf O Hf O O O Pa O O O Pa Pa Pa O O B O O Pa O O O O O Pa O O B O O O O", "tags": "01010000100110100100010101110100001000111101111011010101101111101001001111221122122112121211222211111221222112212122211112221221111212111222212111111111111111111111111111", "positions_angstrom": [[2.121, 7.28, 5.021], [6.554, 9.165, 9.632], [10.264, 1.556, 7.756], [5.309, 6.673, 10.681], [2.691, 8.242, 7.511], [8.355, 8.876, 6.576], [4.831, 10.38, 5.905], [0.05, 10.174, 5.796], [6.069, 2.525, 12.366], [6.27, 8.581, 8.144], [0.687, 0.964, 6.533], [1.374, 0.825, 11.621], [1.517, 2.583, 9.689], [10.127, 7.461, 5.392], [0.347, 10.29, 12.304], [0.096, 8.623, 7.808], [5.405, 4.219, 6.171], [4.741, 5.402, 9.878], [1.073, 3.748, 7.361], [0.381, 2.865, 8.515], [3.674, 9.359, 5.327], [9.274, 3.404, 10.892], [3.021, 3.514, 5.498], [7.429, 8.172, 10.548], [0.8, 4.905, 5.037], [6.424, 3.996, 11.776], [8.113, 0.95, 15.338], [4.59, 2.129, 12.97], [0.868, 6.426, 5.605], [5.366, 4.102, 10.545], [1.425, 3.586, 5.786], [3.498, 0.993, 8.128], [4.831, 1.484, 5.431], [4.603, 10.494, 7.497], [7.351, 0.082, 9.877], [6.742, 6.724, 6.414], [9.913, 8.779, 6.346], [4.023, 2.496, 7.73], [3.305, 0.809, 9.706], [9.81, 5.158, 14.118], [9.701, 9.912, 11.185], [2.256, 1.522, 14.844], [6.857, 8.356, 6.658], [3.118, 5.458, 10.108], [3.846, 6.374, 13.89], [9.72, 3.638, 9.34], [5.038, 9.256, 10.268], [1.055, 6.288, 7.224], [2.15, 6.536, 10.846], [4.734, 8.053, 11.282], [1.317, 7.613, 8.114], [8.505, 0.025, 14.043], [0.813, 2.128, 5.383], [3.531, 9.398, 14.695], [2.126, 0.716, 7.275], [1.684, 4.234, 14.034], [0.839, 1.936, 20.017], [6.137, 9.443, 5.662], [8.9, 1.853, 11.079], [1.3, 7.26, 9.691], [2.394, 1.684, 10.745], [7.913, 4.21, 11.181], [1.371, 6.044, 12.189], [5.452, 5.758, 6.784], [8.358, 0.343, 11.139], [3.242, 7.932, 5.993], [4.287, 6.706, 6.178], [6.955, 6.848, 14.688], [4.372, 2.923, 6.187], [5.309, 5.519, 8.391], [0.525, 4.845, 13.074], [1.163, 9.024, 12.808], [4.273, 2.08, 19.71], [2.543, 7.947, 13.684], [2.494, 3.322, 21.958], [4.245, 4.737, 22.444], [4.114, 5.851, 18.273], [9.703, 3.011, 19.88], [4.244, 9.984, 22.457], [5.999, 5.849, 22.163], [7.964, 5.764, 18.856], [9.493, 3.319, 21.962], [0.744, 4.734, 22.444], [2.679, 8.664, 19.735], [8.26, 6.314, 16.928], [2.494, 0.597, 22.161], [9.357, 8.775, 19.727], [4.243, 8.61, 23.929], [9.215, 4.686, 15.931], [7.74, 3.361, 23.916], [2.623, 10.498, 16.377], [7.82, 4.211, 20.307], [9.495, 2.068, 23.546], [2.494, 8.57, 21.974], [4.241, 3.365, 23.914], [0.745, 9.982, 22.457], [1.732, 1.58, 17.389], [5.375, 6.835, 16.72], [5.842, 9.702, 15.088], [0.78, 5.589, 18.663], [2.281, 6.761, 19.128], [7.746, 4.734, 22.447], [0.744, 6.168, 23.974], [7.284, 3.956, 15.643], [4.245, 0.926, 23.974], [5.991, 3.324, 21.96], [5.992, 8.572, 21.974], [0.712, 4.477, 20.337], [9.521, 4.371, 18.273], [0.745, 0.924, 23.975], [0.747, 3.363, 23.914], [6.533, 2.44, 18.159], [2.495, 7.315, 23.553], [4.602, 7.508, 19.325], [7.75, 6.168, 23.977], [9.494, 0.591, 22.166], [5.996, 0.597, 22.163], [1.397, 7.232, 15.049], [2.692, 9.355, 17.925], [4.241, 9.828, 20.376], [0.754, 9.401, 20.21], [9.496, 5.847, 22.159], [9.492, 8.568, 21.972], [4.244, 6.17, 23.973], [5.776, 3.396, 19.799], [7.743, 9.982, 22.459], [5.995, 2.072, 23.544], [4.351, 1.165, 16.521], [2.546, 2.952, 19.864], [6.317, 9.444, 17.83], [2.364, 4.175, 18.237], [2.495, 2.073, 23.543], [6.04, 5.107, 18.656], [2.493, 5.849, 22.158], [5.425, 8.295, 12.702], [9.064, 1.674, 18.528], [5.99, 8.941, 19.765], [7.745, 0.923, 23.979], [9.496, 7.315, 23.553], [0.745, 8.61, 23.929], [5.996, 7.318, 23.555], [4.506, 3.106, 14.286], [7.74, 8.609, 23.93], [4.118, 4.609, 20.226], [7.539, 7.491, 12.612], [4.709, 0.59, 13.478], [3.423, 2.343, 11.837], [10.454, 3.865, 11.904], [9.978, 0.794, 16.966], [2.138, 3.171, 15.86], [5.249, 5.416, 14.955], [7.756, 9.918, 20.372], [8.42, 8.969, 14.521], [1.679, 6.347, 16.018], [10.348, 2.979, 16.027], [2.915, 6.063, 16.49], [7.038, 8.272, 16.318], [9.21, 9.418, 17.837], [6.26, 5.164, 12.879], [4.624, 4.058, 16.635], [9.861, 6.844, 19.296], [7.474, 7.514, 19.598], [6.01, 2.253, 16.235], [0.684, 10.08, 15.946], [0.605, 5.63, 16.58], [4.766, 10.05, 14.373], [3.122, 7.741, 11.506], [10.007, 0.474, 13.542], [7.64, 0.038, 12.609], [9.229, 6.898, 12.256]]}, "structure_after_r2SCAN": {"cell_angstrom": [10.5, 10.5, 29.0], "elements": "O Si O O O O Si O O O Si O O O Si O O Si O Si O Si O O O Si O Si Si O Si Si O O O O Si O O O O O Si O O O O O Si Si Si Si O O O O O O O O Si O O Si Si Si O O Si O Si O O Hf O Hf Hf Hf Hf O Hf O Hf Hf O O Hf O Hf O Hf O Hf O O Hf O O O Hf O Hf O O O O O O O O O O Hf O O O O O O O O O O O Hf Hf Hf O Hf O O Hf O O O O Hf O Hf O Hf O O O Pa O O O Pa Pa Pa O O B O O Pa O O O O O Pa O O B O O O O", "tags": "01010000100110100100010101110100001000111101111011010101101111101001001111221122122112121211222211111221222112212122211112221221111212111222212111111111111111111111111111", "positions_angstrom": [[2.121, 7.28, 5.021], [6.513, 9.126, 9.636], [10.264, 1.556, 7.756], [5.303, 6.57, 10.72], [2.691, 8.242, 7.511], [8.355, 8.876, 6.576], [4.831, 10.38, 5.905], [0.05, 10.174, 5.796], [5.98, 2.36, 12.22], [6.27, 8.581, 8.144], [0.687, 0.964, 6.533], [1.31, 0.665, 11.552], [1.468, 2.547, 9.706], [10.127, 7.461, 5.392], [0.254, 10.132, 12.19], [0.096, 8.623, 7.808], [5.405, 4.219, 6.171], [4.692, 5.357, 9.849], [1.073, 3.748, 7.361], [0.381, 2.865, 8.515], [3.674, 9.359, 5.327], [9.199, 3.373, 10.77], [3.021, 3.514, 5.498], [7.387, 8.132, 10.543], [0.8, 4.905, 5.037], [6.322, 3.844, 11.671], [8.028, 0.617, 15.241], [4.525, 1.966, 12.87], [0.868, 6.426, 5.605], [5.236, 4.001, 10.477], [1.425, 3.586, 5.786], [3.498, 0.993, 8.128], [4.831, 1.484, 5.431], [4.603, 10.494, 7.497], [7.269, 0.066, 9.798], [6.742, 6.724, 6.414], [9.913, 8.779, 6.346], [4.023, 2.496, 7.73], [3.275, 0.762, 9.691], [9.652, 5.064, 13.991], [9.602, 9.841, 11.063], [2.144, 1.342, 14.684], [6.857, 8.356, 6.658], [3.071, 5.45, 10.04], [3.777, 6.293, 13.725], [9.69, 3.675, 9.253], [4.984, 9.17, 10.243], [1.055, 6.288, 7.224], [2.123, 6.515, 10.813], [4.738, 7.98, 11.289], [1.317, 7.613, 8.114], [8.39, -0.194, 13.857], [0.813, 2.128, 5.383], [3.446, 9.232, 14.492], [2.126, 0.716, 7.275], [1.527, 4.114, 13.935], [0.649, 1.544, 19.822], [6.137, 9.443, 5.662], [8.913, 1.803, 10.923], [1.272, 7.271, 9.688], [2.313, 1.583, 10.718], [7.789, 4.098, 11.043], [1.344, 6.0, 12.16], [5.452, 5.758, 6.784], [8.299, 0.324, 11.031], [3.242, 7.932, 5.993], [4.287, 6.706, 6.178], [6.752, 6.701, 14.611], [4.372, 2.923, 6.187], [5.309, 5.519, 8.391], [0.406, 4.793, 12.971], [1.013, 8.819, 12.658], [4.098, 1.706, 19.489], [2.373, 7.767, 13.593], [2.306, 2.912, 21.714], [4.057, 4.326, 22.2], [3.978, 5.483, 18.075], [9.519, 2.614, 19.647], [4.056, 9.573, 22.213], [5.811, 5.438, 21.92], [7.8, 5.384, 18.622], [9.305, 2.908, 21.718], [0.556, 4.324, 22.2], [2.504, 8.289, 19.492], [8.118, 5.927, 16.717], [2.306, 0.186, 21.917], [9.155, 8.402, 19.436], [4.055, 8.199, 23.685], [9.086, 4.343, 15.743], [7.552, 2.951, 23.673], [2.571, 10.265, 16.226], [7.665, 3.812, 20.07], [9.307, 1.657, 23.302], [2.306, 8.16, 21.73], [4.053, 2.954, 23.671], [0.558, 9.572, 22.213], [1.545, 1.261, 17.216], [5.221, 6.581, 16.604], [5.739, 9.557, 15.05], [0.59, 5.217, 18.463], [2.091, 6.442, 18.718], [7.558, 4.324, 22.203], [0.556, 5.758, 23.731], [7.194, 3.582, 15.422], [4.057, 0.515, 23.73], [5.804, 2.914, 21.716], [5.804, 8.161, 21.73], [0.543, 4.075, 20.096], [9.359, 3.991, 18.024], [0.557, 0.514, 23.732], [0.559, 2.952, 23.671], [6.4, 2.121, 17.951], [2.307, 6.905, 23.309], [4.393, 7.113, 19.204], [7.562, 5.758, 23.734], [9.306, 0.181, 21.922], [5.809, 0.186, 21.92], [1.306, 7.023, 15.023], [2.67, 9.065, 17.722], [4.041, 9.466, 20.144], [0.557, 9.005, 19.913], [9.308, 5.436, 21.916], [9.305, 8.157, 21.728], [4.056, 5.759, 23.729], [5.598, 3.021, 19.578], [7.555, 9.571, 22.215], [5.807, 1.662, 23.3], [4.148, 1.071, 16.395], [2.357, 2.546, 19.62], [6.047, 9.158, 17.648], [2.192, 3.807, 17.998], [2.307, 1.662, 23.299], [5.878, 4.789, 18.54], [2.305, 5.438, 21.915], [5.508, 8.213, 12.661], [8.939, 1.258, 18.287], [5.776, 8.572, 19.553], [7.557, 0.513, 23.735], [9.308, 6.904, 23.309], [0.557, 8.199, 23.685], [5.808, 6.907, 23.311], [4.436, 2.944, 14.182], [7.552, 8.198, 23.687], [3.906, 4.218, 19.978], [7.539, 7.168, 12.475], [4.701, 0.446, 13.4], [3.318, 2.236, 11.821], [10.366, 3.833, 11.788], [9.898, 0.479, 16.707], [2.053, 2.96, 15.716], [5.084, 5.255, 14.854], [7.576, 9.518, 20.135], [8.257, 8.714, 14.185], [1.585, 5.978, 15.814], [10.25, 2.662, 15.807], [2.839, 5.527, 16.134], [6.973, 8.059, 16.236], [8.938, 9.003, 17.501], [6.204, 4.971, 12.821], [4.608, 3.822, 16.506], [9.669, 6.448, 19.137], [7.279, 7.211, 19.13], [5.907, 1.965, 16.011], [0.654, 9.748, 15.786], [0.522, 5.26, 16.381], [4.714, 9.848, 14.241], [3.116, 7.69, 11.48], [9.924, 0.252, 13.469], [7.553, 0.102, 12.482], [9.202, 6.595, 11.951]]}, "run_times": ["melt and quench of 2 cells with the learned potential PET-MAD, 64 runs (170 atoms): 2,174 to 5,826 s each on 4 vCPUs (AMD EPYC, Intel Xeon).", "r²SCAN relaxation, 128 runs (170 atoms): 224 to 2,794 s each on 16 vCPUs (AMD EPYC, Intel Xeon).", "HSE06 single point, 4 runs (170 atoms): 547 to 1,471 s each on 16 vCPUs (AMD EPYC, Intel Xeon)."]}